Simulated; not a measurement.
{"formula": "CaAg(SeO3)2", "space_group": "C2/c", "property": "band gap", "method": {"name": "HSE06, without phonons or spin–orbit coupling", "program": "dft", "known_error": "We have no test on such magnets, and in our tests on 44 magnetic insulators of 3d metals HSE06 missed the measured gap by 0.7 eV on average."}, "notes": ["Whether the gap is direct is judged in the zone of the magnetic cell, which is twice as large as the crystal's primitive cell and folds its bands.", "The remaining notes are on the crystal's structure and ground state.", "r²SCAN can choose the wrong magnetic order, or give one to a crystal that really has none."], "values": {"band_gap_eV": 1.9, "gap_type": "indirect, but nearly direct", "least_direct_gap_eV": 1.91, "sizes_of_the_largest_moments_within_atomic_spheres_μB": {"Ag": 0.49, "O": 0.11}}, "structure": {"cell": {"a": 8.685, "b": 10.568, "c": 7.813, "beta": 123.03}, "sites": [["Ag", "4e", 0, 0.1061, 0.25], ["Ca", "4e", 0, 0.7414, 0.25], ["Se", "8f", 0.1954, 0.434, 0.2415], ["O", "8f", 0.0933, 0.121, 0.5649], ["O", "8f", 0.2036, 0.3611, 0.0553], ["O", "8f", 0.2282, 0.4115, 0.7028]], "relaxed_in": "r²SCAN", "starting_structure": "a calculated one from the Alexandria database"}, "ground_state": {"method": "r²SCAN", "program": "dft", "energy_above_hull_meV_per_atom": 66, "band_gap_eV": 0.71, "magnetic_order": "antiferromagnetic"}, "run_times": {"this_property": ["HSE06 single point with band energies (40 atoms, 18 k-points, bands at 7 k-points, spin-polarised): 90 s on 32 vCPUs (AMD EPYC)."]}}